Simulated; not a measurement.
{"formula": "CsErCdTe3", "space_group": "Cmcm", "property": "point defect", "of": {"defect": "Ba on Cs's site"}, "method": {"name": "HSE06 supercell at one k-point, with the atoms held where r²SCAN+rVV10 left them after a search in PBEsol, and corrected for its size", "program": "VASP 6.6.1, with our DFT code for the band gap and the permittivities, and pydefect 0.10.1 for the correction"}, "notes": ["Charges from +1 to −1 were calculated, in a supercell of 48 atoms whose images lie 10.7 Å apart. There, at one mean-value k-point, away from Γ, VASP relaxed eleven defect structures with PBEsol, and then, with r²SCAN+rVV10, the best at each charge that the defect held. A relaxation stops, often at its first step in the second functional, once it is predicted to gain under 4 meV more in the first or 8 meV in the second, and that gain is counted. One that runs out of steps may have up to 50 meV left. The size correction (after Kumagai and Oba) uses a static permittivity of 7.3 to 14.3 by axis.", "This Ba has its usual valence at a charge of +1, so at −1 the last electrons may be trapped on the host's atoms beside it. Only the nearest neighbours are listed, so longer bonds may be left out.", "The remaining notes are on the crystal's structure and ground state.", "Er is calculated as trivalent, with its 4f electrons held in the core, so their moment and levels are left out. Its PAW file is pslibrary's, regenerated with an added f projector that was set by agreement with VASP.", "The gap in r²SCAN+rVV10 is typically 20 to 30% too narrow, by our tests.", "With spin–orbit coupling a gap in r²SCAN+rVV10 is usually too narrow, so it needn't be nearer the real one than the gap without.", "The ground state's values with spin–orbit coupling are our DFT code's without it, plus the changes that VASP finds in r²SCAN, since our DFT code can't add it with our PAW files that hold 4f electrons in the core."], "caution": "The crystal's structure or ground state is in some doubt; see the notes after the results.", "structure": {"cell": {"a": 4.465, "b": 16.732, "c": 11.707}, "sites": [["Cs", "4c", 0, 0.2511, 0.25], ["Er", "4a", 0, 0, 0], ["Cd", "4c", 0, 0.5416, 0.25], ["Te", "4c", 0, 0.9362, 0.25], ["Te", "8f", 0, 0.3762, 0.5435]], "relaxed_in": "r²SCAN+rVV10", "starting_structure": "a measured one from the Crystallography Open Database"}, "values": {"host_band_gap_eV": 2.2, "stable_charges": [1, -1], "transition_levels": [{"charges": "+1/-1", "above_valence_band_eV": 2.0, "below_conduction_band_eV": 0.19}]}, "ground_state": {"method": "r²SCAN+rVV10", "program": "our DFT code", "energy_above_hull_meV_per_atom": 0, "magnetic_order_without_4f_moments": "none"}, "notes_on_the_results": {"notes": ["VASP then ran HSE06 on three of the defect's structures and on the perfect cell, with the atoms held. Those are the states that were stable in r²SCAN or might become so, and the hybrid hasn't tested any other charge. The valence-band top is the perfect cell's highest level, moved by r²SCAN's step from its k-point to the true top, and the gap of 2.2 eV is HSE06's by our DFT code. These values leave out spin–orbit coupling, which narrows the ground state's gap by 0.26 eV. The 4f electrons of Er are held in the core, so any band edge, level or trapping that they would bring is left out.", "As the Fermi level rises through the gap, the defect's charge goes from +1 to −1. (+1/−1) lies 2.00 eV above the valence-band top and 0.19 eV below the conduction-band bottom. It takes more than one electron at once (negative U), and there the charge 0 lies 0.14 eV higher by a hydrogen-like estimate.", "Counting from the valence-band top, the study from r²SCAN+rVV10's energies, in the same gap, has (+1/−1) at 1.90 eV.", "At a charge of +1, it has 8 Te at 3.73 to 4.06 Å, 2 Cd at 4.05 to 4.15 Å and 2 Cs at 4.57 to 4.61 Å, where Cs had 8 Te at 3.82 to 4.02 Å, 2 Cd at 4.16 Å and 2 Cs at 4.46 Å. At a charge of −1, it has 6 Te at 3.44 to 4.06 Å, 2 Cd at 3.87 to 3.94 Å and 1 Cs at 4.50 Å, where Cs had 8 Te at 3.82 to 4.02 Å, 2 Cd at 4.16 Å and 2 Cs at 4.46 Å (of which 1 Cs is now 4.75 Å away and 2 Te are now 4.24 to 4.29 Å away), and lies 0.5 Å off the site, and one Te atom has moved 0.8 Å towards the defect's site.", "At a charge of −1 the extra electrons spread widely from each of the search's usual starting structures that settled in PBEsol, whose conduction band lies too low. So four distorted starting structures were relaxed again at a k-point where that band lies 0.38 eV higher. The lowest structure that kept those electrons localised was relaxed in r²SCAN+rVV10 at the usual k-point, and kept them there too.", "The remaining notes are on the crystal's structure and ground state.", "The ground state's band edges weren't searched for again with spin–orbit coupling, so its gap with that may be too wide."], "on_the_method": {"known_error": "Twenty donors' levels were 0.13 eV from measured ones on average, but the eight deeper than 0.1 eV were 0.3 off and the worst 1.2."}}, "run_times": {"this_property": ["Our DFT code, r²SCAN single point, 2 runs (12 atoms): 7 s (24 k-points) and 13 s (120 k-points) on 4 vCPUs (AMD EPYC).", "Our DFT code, r²SCAN single point with band energies (12 atoms, 24 k-points, bands at 48 k-points): 9 s on 16 vCPUs (AMD EPYC).", "Our DFT code, r²SCAN single point with band energies, 2 runs (12 atoms): 7 s (24 k-points, bands at 8 k-points) and 11 s (81 k-points, bands at 4 k-points) on 4 vCPUs (AMD EPYC).", "Our DFT code, HSE06 single point with band energies (12 atoms, 24 k-points, bands at 1 k-point): 2.1 min on 16 vCPUs (Intel Xeon).", "Our DFT code, r²SCAN DFPT Γ-point phonons, permittivity and Born charges with their ground state (12 atoms, 48 k-points, 256-point k-mesh for the field's response in a reduced basis): 13 min on 16 vCPUs (Intel Xeon).", "pydefect, finite-size charge corrections, 13 runs: 2 to 3 s each on 4 vCPUs (AMD EPYC), summing to 36 s.", "Its runs, timed or not, include those on the perfect crystal, and the semilocal search for the defect's structures."]}}